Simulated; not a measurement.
{"formula": "Tl2AcPu3O12", "space_group": "C2/m", "property": "magnetic ground state among collinear orders", "method": {"name": "r²SCAN+U (U = 1 eV on Pu)", "program": "dft", "known_error": "Our tests don't give its error for the magnetic order of a compound of Np or Pu, and it can choose the wrong order, or give one to a crystal that really has none."}, "notes": ["The moments are spins alone, and a site's is that within a sphere whose radius is about 0.4 of its atom's shortest bond.", "A label such as Pu1 counts that element's sites, in the structure's order.", "The values with spin–orbit coupling rest on a further run, with no atom moved and the spins started along c. All the others leave it out. A small change in an actinide's spin doesn't show that the coupling matters little.", "The moments on plutonium are the spins alone, without the orbital moment, which opposes the spin and is usually as large or larger. The real moments on plutonium, and their order, may be quite different, or they may vanish.", "With spin–orbit coupling a gap in r²SCAN+U is usually too narrow, so it needn't be nearer the real one than the gap without.", "With a U, an order of the f orbitals can distort a crystal far more than it really does."], "caution": "Some of these results are doubtful; see the notes after them.", "structure": {"cell": {"a": 11.952, "b": 8.101, "c": 7.114, "beta": 115.81}, "sites": [["Tl", "4i", 0.3826, 0, 0.5961], ["Ac", "2a", 0, 0, 0], ["Pu", "2c", 0, 0, 0.5], ["Pu", "4e", 0.25, 0.25, 0], ["O", "4i", 0.1393, 0, 0.4473], ["O", "4i", 0.2422, 0, 0.1015], ["O", "8j", 0.0701, 0.1734, 0.7381], ["O", "8j", 0.1512, 0.2938, 0.1309]], "relaxed_in": "r²SCAN+U (U = 1 eV on Pu)", "starting_structure": "a calculated one from the Alexandria database"}, "values": {"magnetic_order": "ferrimagnetic", "kind_of_order_is_decided_in_this_method": false, "net_moment_μB_per_formula_unit": 1.0, "magnetisation_T": 0.038, "site_moments_μB": {"Pu1": 1.15, "Pu2": [1.75, -1.75], "O3": [-0.05, -0.09], "O4": [0.1, -0.1], "O1": -0.06}, "with_spin_orbit": {"sizes_of_spin_moments_μB": {"Pu": {"from": 1.05, "to": 1.62}}, "net_spin_moment_μB_per_formula_unit": 0.97}, "without_it_on_the_same_k_points": {"sizes_of_spin_moments_μB": {"Pu": {"from": 1.15, "to": 1.77}}, "net_spin_moment_μB_per_formula_unit": 1.0}, "list_of_orders": [{"order": "spins opposed in all of the Pu2–Pu2 pairs at 4.05 Å, half of the Pu1–Pu2 pairs at 4.05 Å, half at 5.91 Å, none of the Pu2–Pu2 pairs at 5.98 Å and all at 7.02 Å", "energy_meV_per_magnetic_atom": -2.8}, {"order": "the ground state's order (spins opposed in all of the Pu2–Pu2 pairs at 4.05 Å, half of the Pu1–Pu2 pairs at 4.05 Å, half at 5.91 Å, all of the Pu2–Pu2 pairs at 5.98 Å and all at 7.02 Å)", "energy_meV_per_magnetic_atom": -2.8}, {"order": "spins opposed in all of the Pu2–Pu2 pairs at 4.05 Å, half of the Pu1–Pu2 pairs at 4.05 Å, half at 5.91 Å, all of the Pu2–Pu2 pairs at 5.98 Å and none at 7.02 Å", "energy_meV_per_magnetic_atom": -1.5}, {"order": "parallel spins", "energy_meV_per_magnetic_atom": 0}, {"order": "spins opposed in none of the Pu2–Pu2 pairs at 4.05 Å, all of the Pu1–Pu2 pairs at 4.05 Å, none at 5.91 Å, all of the Pu2–Pu2 pairs at 5.98 Å and none at 7.02 Å", "energy_meV_per_magnetic_atom": 3.6}]}, "ground_state": {"method": "r²SCAN+U", "program": "dft", "energy_above_hull_meV_per_atom": 158}, "notes_on_the_results": {"notes": ["By their coarse meshes of k-points, the list's energies can be several meV off.", "The crystal's relaxation began in space group R-3m with 18 atoms in the primitive cell, and didn't keep that symmetry.", "The magnetic order is undecided, since the lowest states are too close to rank with confidence. One of them has opposed spins and no net moment, and the values are for another. Spins are opposed in all of the Pu2–Pu2 pairs at 4.05 Å and in half of the Pu1–Pu2 pairs at 4.05 Å. The pairs that O bridges at over 140° are Pu–O–Pu at 4.05 Å (140°), all parallel.", "This is the lowest state found from 11 collinear starts. The list's distances and energies, per Pu, are from rougher runs with fewer k-points, on the structure relaxed from parallel spins. With the two compared states relaxed and with the full k-points, this state lies 3.7 meV per Pu below parallel spins. The order that is lowest in the list ends 0.1 meV per Pu above this one. The gap depends on the order: in r²SCAN+U and on the same k-points, another state, with opposed spins and no net moment, has a gap that is 0.05 eV wider. The list leaves out further states, from −1.5 up.", "The electrons with a U may settle in several states, and this is the lowest that a search found in this cell. The orbitals with a U have less symmetry than the starting structure, and the atoms were free to follow. A run that starts from free atoms' orbitals, with high parallel spins, ends instead in a metal. That lies 6 meV per atom above the lowest state that a search of the orbitals finds, with both on a starting guess that a learned potential had relaxed and DFT hadn't."]}}